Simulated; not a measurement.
{"formula": "Ni2Pt3Cu", "space_group": "P4/mmm", "property": "relaxed structure and formation energy", "method": {"name": "r²SCAN", "program": "our DFT code", "known_error": "On magnetic metals in our tests, it missed measured formation enthalpies by 0.08 eV per atom and volumes by 2% on average. Its competing phases and elements may have used any of our builds. Put on one zero, their energies agreed within 0.13 meV per atom in nine of ten, but about one magnetic run in fifty ended in another state."}, "notes": ["A learned potential took the relaxation's first steps, and DFT finished it. No distortion of lower symmetry was looked for, except any that an order of spins or orbitals brings, so the crystal may be unstable against one.", "The values with spin–orbit coupling rest on a further run, with no atom moved and the spins started along c. All the others leave it out. In our tests on six compounds, our DFT code and VASP differed by 0.01 eV per atom on average in the coupling's effect on the formation energy.", "The hull is built from a list of measured and predicted phases of these elements, in the same method. Most of those were relaxed by a learned potential and then loosely by DFT, which in a few left the potential's cell as it was.", "In our tests the cohesive energies of 22 transition metals missed by 0.4 eV per atom on average, and a compound carries its elements' errors in proportion.", "The states at the Fermi level are averaged over about 0.1 eV.", "A label such as Pt1 counts that element's sites, in the structure's order.", "The formation energy is relative to ferromagnetic fcc Ni, fcc Pt and fcc Cu.", "Our list of phases has no other structure of this formula, so none was compared.", "r²SCAN can give a metal moments that are too large, or that the real one lacks, and can choose the wrong order."], "structure": {"cell": {"a": 2.726, "c": 10.705}, "sites": [["Ni", "2g", 0, 0, 0.1663], ["Pt", "1c", 0.5, 0.5, 0], ["Pt", "2h", 0.5, 0.5, 0.3295], ["Cu", "1b", 0, 0, 0.5]], "relaxed_in": "r²SCAN", "before_relaxation": {"source": "a calculated one from the Alexandria database", "space_group": "P4/mmm", "cell": {"a": 2.725, "c": 10.994}, "sites": [["Ni", "2g", 0, 0, 0.1651], ["Pt", "1c", 0.5, 0.5, 0], ["Pt", "2h", 0.5, 0.5, 0.3291], ["Cu", "1b", 0, 0, 0.5]]}}, "values": {"formation_energy_eV_per_atom": -0.143, "energy_above_hull_meV_per_atom": 6, "cohesive_energy_eV_per_atom": 5.18, "band_gap_eV": 0.0, "states_at_fermi_level_per_eV_per_atom": 0.82, "unenhanced_sommerfeld_coefficient_mJ_per_K2_per_mol_of_atoms": 1.92, "density_g_per_cm3": 16.0, "volume_Å3_per_atom": 13.26, "magnetic_order": "ferromagnetic", "kind_of_order_is_decided_in_this_method": true, "net_moment_μB_per_formula_unit": 2.91, "formation_energy_with_spin_orbit_eV_per_atom": -0.132, "band_gap_with_spin_orbit_eV": 0.0, "states_at_fermi_level_with_spin_orbit_per_eV_per_atom": 0.84, "dimensions_of_bonding": 3, "is_polar": false, "nearest_neighbours_Å": {"Ni–Pt": 2.6, "Pt–Cu": 2.65}, "neighbours": {"Ni": "8 Pt (4 at 2.60 and 4 at 2.62 Å) and 4 Ni at 2.73 Å [cuboctahedron]", "Pt1": "8 Ni at 2.62 Å and 4 Pt at 2.73 Å [cuboctahedron]", "Pt2": "4 Ni at 2.60 Å, 4 Cu at 2.65 Å and 4 Pt at 2.73 Å [cuboctahedron]", "Cu": "8 Pt at 2.65 Å and 4 Cu at 2.73 Å [cuboctahedron]"}, "shortest_distances_of_other_pairs_Å": {"Ni–Cu": 3.57}, "lowest_mixture_of_other_formulas": [{"formula": "NiPt", "space_group": "P4/mmm", "share_of_atoms": 0.667, "formation_energy_eV_per_atom": -0.132, "structure_is_from": "the Materials Project"}, {"formula": "PtCu", "space_group": "R-3m", "share_of_atoms": 0.333, "formation_energy_eV_per_atom": -0.184, "structure_is_from": "the Materials Project"}], "energy_above_that_mixture_meV_per_atom": 6}, "run_times": {"relaxation_and_ground_state": ["The learned potential PET-OMat, first guess at the structure, which DFT may not use (6 atoms): 8 s on 4 vCPUs (AMD EPYC).", "Our DFT code, r²SCAN single point, 13 runs: from 8 s (6 atoms, 144 k-points, spin-polarised) to 32 s (12 atoms, 294 k-points, spin-polarised, light settings) on 4 vCPUs (AMD EPYC), summing to 4.6 min.", "Our DFT code, r²SCAN single point, 9 runs (spin-polarised): from 10 s (12 atoms, 300 k-points, light settings) to 38 s (24 atoms, 144 k-points, light settings) on 16 vCPUs (AMD EPYC), summing to 3.2 min.", "Our DFT code, r²SCAN relaxation, 4 runs (spin-polarised): from 13 s (6 atoms, 484 k-points, 5 steps) to 41 s (12 atoms, 540 k-points, 5 steps) on 16 vCPUs, summing to 1.9 min.", "Our DFT code, r²SCAN single point with band energies (6 atoms, 1,296 k-points, bands at 255 k-points, spin-polarised): 17 s on 16 vCPUs (AMD EPYC).", "Our DFT code, r²SCAN single point with density of states (6 atoms, 363 k-points, 2,904-point k-mesh for the density of states, spin-polarised): 11 s on 16 vCPUs (AMD EPYC).", "Our DFT code, r²SCAN+SOC single point with density of states (6 atoms, 363 k-points, 2,904-point k-mesh for the density of states): 26 s on 16 vCPUs (AMD EPYC).", "Together these used 1.9 vCPU-hours."]}}